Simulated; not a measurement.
{"formula": "BaSiO3", "space_group": "P2_12_12_1", "property": "Seebeck coefficient against doping and temperature", "of": {"carriers": "electrons"}, "method": {"name": "Boltzmann equation at a constant relaxation time, on HSE06's bands with spin–orbit coupling, as our own script fitted them to its levels and r²SCAN's", "program": "The DFT code and BoltzTraP2 26.3.1", "known_error": "In our only tests with gaps over 1 eV in r²SCAN, on three oxides and TiCoSb, whose gaps reach 2.2 eV, it fell short of all 14 measured coefficients, typically by a third. Our checks add no k-points between the lines that a note describes, so a value can occasionally be off by several times what they show, above all where many bands cross near an edge, as in a supercell."}, "notes": ["Each mass is that of one parabolic band with as many electrons and the same conductivity or Seebeck coefficient.", "The values without an axis are for grains of all orientations side by side.", "While one sign of carrier conducts, the coefficient depends on how the relaxation time changes with energy, and not on its length. The second set of values has scattering in proportion to the density of states, which in doped crystals missed measurements by more, nearly always falling short, and sometimes had the wrong sign.", "The highest power factor is sought among the dopings of 10¹⁷ to 10²¹ per cm³ that give the coefficient the carriers' own sign, and leave the Fermi level within 0.5 eV of the gap.", "Doping only moves the Fermi level in the static crystal's bands, which is crude at 10²¹ per cm³. Phonon drag and polarons are left out, and whether the crystal can be so doped or so heated isn't calculated.", "The remaining notes are on the crystal's structure and ground state.", "A real form can lie above another if it is made at high pressure or temperature. DFT can also misrank two forms, as r²SCAN puts rutile above anatase, and hcp Co above bcc.", "The gap in r²SCAN is typically 20 to 30% too narrow, by our tests."], "caution": "Some of these results are doubtful; see the notes after them.", "structure": {"cell": {"a": 4.589, "b": 5.617, "c": 12.473}, "sites": [["Ba", "4a", 0.2292, 0.1868, 0.1425], ["Si", "4a", 0.176, 0.8005, 0.9266], ["O", "4a", 0.177, 0.28, 0.5433], ["O", "4a", 0.2413, 0.0762, 0.9041], ["O", "4a", 0.2435, 0.6142, 0.8328]], "relaxed_in": "r²SCAN", "starting_structure": "a calculated one from the Materials Project"}, "values": {"net_doping_per_cm3": [1e+18, 1e+19, 1e+20, 1e+21], "seebeck_coefficient_microvolt_per_K": {"300 K": [-387, -197, -60, null], "600 K": [-476, -281, -112, null], "900 K": [-530, -333, -153, null]}, "seebeck_coefficient_with_scattering_by_density_of_states_microvolt_per_K": {"300 K": [-343, -158, -38, null], "600 K": [-429, -236, -76, null], "900 K": [-480, -284, -109, null]}, "seebeck_coefficient_by_axis_microvolt_per_K": {"a": {"300 K": [-386, -197, -60, null], "600 K": [-475, -280, -110, null], "900 K": [-529, -332, -151, null]}, "b": {"300 K": [-387, -197, -60, null], "600 K": [-476, -281, -112, null], "900 K": [-530, -333, -152, null]}, "c": {"300 K": [-387, -198, -60, null], "600 K": [-476, -281, -112, null], "900 K": [-531, -334, -154, null]}}, "conductivity_over_relaxation_time_1e18_per_ohm_m_s": {"300 K": [0.064, 0.64, 6.1, null], "600 K": [0.063, 0.62, 6.0, null], "900 K": [0.061, 0.61, 5.9, null]}, "conductivity_over_relaxation_time_by_axis_1e18_per_ohm_m_s": {"a": {"300 K": [0.059, 0.58, 5.6, null], "600 K": [0.057, 0.57, 5.4, null], "900 K": [0.055, 0.55, 5.3, null]}, "b": {"300 K": [0.062, 0.61, 5.9, null], "600 K": [0.06, 0.6, 5.8, null], "900 K": [0.059, 0.58, 5.7, null]}, "c": {"300 K": [0.072, 0.72, 6.9, null], "600 K": [0.071, 0.71, 6.8, null], "900 K": [0.069, 0.69, 6.7, null]}}, "fermi_level_above_the_conduction_band_bottom_eV": {"300 K": [-0.05, 0.02, 0.17, null], "600 K": [-0.16, -0.03, 0.16, null], "900 K": [-0.28, -0.1, 0.14, null]}, "conductivity_mass_in_electron_masses": {"300 K": [0.44, 0.44, 0.46, null], "600 K": [0.45, 0.45, 0.47, null], "900 K": [0.46, 0.46, 0.48, null]}, "seebeck_mass_in_electron_masses": {"300 K": [0.44, 0.44, 0.44, null], "600 K": [0.44, 0.44, 0.44, null], "900 K": [0.44, 0.44, 0.45, null]}, "highest_power_factor_over_relaxation_time_1e10_W_per_m_K2_s": {"300 K": 2.8, "600 K": 7.6, "900 K": 14}, "doping_at_that_power_factor_per_cm3": {"300 K": 3e+19, "600 K": 7e+19, "900 K": 1e+20}, "seebeck_coefficient_at_that_power_factor_microvolt_per_K": {"300 K": -131, "600 K": -133, "900 K": -128}, "gap_of_these_bands_eV": 6.37}, "ground_state": {"method": "r²SCAN", "program": "dft", "energy_above_hull_meV_per_atom": 15, "magnetic_order": "none"}, "notes_on_the_results": {"notes": ["The bands are r²SCAN's, corrected by a fit to HSE06's own levels at 38 k-points. Near the edges the fit misses a point that is left out of it by about 1 meV, on average.", "The bands have a gap of 6.37 eV, against a gap of 5.35 eV in r²SCAN with spin–orbit coupling.", "The sums count the calculated bands' states within 1.2 eV of the band edges, with BoltzTraP2's limit on the Fermi function's argument (fd._FD_XMAX) set to 60. For the second set, our script finds the mean squared velocity at each energy in bins of 0.005 meV, on up to eight randomly shifted k-meshes.", "BoltzTraP2 interpolated the bands from 549 k-points that symmetry leaves distinct, and misses further points near the edges by about 2 meV. The crystal's lattice planes lie up to 12.5 Å apart, so each k-point near a band edge was put on a line of 16 across the zone, at right angles to those planes. As a check, the sums were repeated with lines of half as many, and with a Fourier series that is smoother from one line to the next, each time with other random shifts. That changes the given tables of Seebeck coefficients and conductivities by 2% or less, with a coefficient's size taken as at least 86 μV/K and at most 500.", "A null Seebeck coefficient at one doping is where the Fermi level would lie over 0.5 eV beyond the gap, which wasn't calculated.", "The remaining notes are on the crystal's structure and ground state.", "The crystal lies 15 meV per atom above another structure of this formula, one from the Materials Project in space group C2/c."]}, "run_times": {"this_property": ["r²SCAN+SOC single point with band energies, 8 runs (20 atoms, 32 k-points): from 61 s (bands at 8 k-points) to 9.6 min (bands at 108 k-points) on 16 vCPUs, summing to 35 min.", "Gaussian-process model of a hybrid's correction to the bands, 3 runs: 1 to 2 s each on 4 vCPUs (AMD EPYC), summing to 5 s.", "HSE06+SOC single point with band energies, 2 runs (20 atoms, 18 k-points, light settings): 11 min (bands at 12 k-points) and 16 min (bands at 18 k-points) on 16 vCPUs (AMD EPYC).", "BoltzTraP2, band interpolation and Boltzmann transport, 3 runs (20 atoms, 36 bands): from 71 s (299 irreducible k-points) to 1.7 min (549 irreducible k-points) on 4 vCPUs (Intel Xeon), summing to 4.3 min.", "Together these used 17 vCPU-hours."]}}